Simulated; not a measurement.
{"property": "core-level binding energies and their shifts (XPS)", "surface": "α-cristobalite SiO₂(101) with 2.4 OSiMe₃ and 2.4 OH per nm²", "species": "HfCl4 (hafnium tetrachloride), adsorbed whole. Its Hf is bonded to 1 O of the surface. It accepts 2 hydrogen bonds.", "structure_from": "r²SCAN+rVV10 in our DFT code relaxed it, after a search with a learned potential. It's the lowest structure found in which the adsorbate stays whole, and its reactions, which may lead lower, weren't searched for. In that functional it lies at -0.98 eV from the clean slab and the free adsorbate.", "series": ["Core levels after adsorption of compounds of Hf on α-cristobalite SiO₂(101) with 2.4 OSiMe₃ and 2.4 OH per nm², changing the ligands", "Core levels after adsorption of the compounds MCl4 on α-cristobalite SiO₂(101) with 2.4 OSiMe₃ and 2.4 OH per nm², changing the central atom M", "Core levels after adsorption of HfCl4 on the metals, nitrides and oxides that meet in selective deposition, changing the surface", "Core levels after adsorption of HfCl4 on α-cristobalite SiO₂(101), changing how the surface is ended"], "slab": "The slab was cut from the bulk crystal, with two sheets of tetrahedra. Its lowest layers are held at the bulk's places, and their cut bonds are capped with H. Its top was annealed with the learned potential PET-MAD-S 1.6, and r²SCAN+rVV10 then chose among several forms. SiMe₃ took the place of H in half of the silanols. Here its cell has 64 O, 36 Si, 48 H, 12 C, Hf and 4 Cl in all, on 1.63 nm², which makes 0.61 of the added species per nm². The groups are crowded, and this is one of several ways to place them.", "definition": "A binding energy is the energy that takes one electron out of that atom's core shell, with the other electrons relaxed and the nuclei held, as in the main line of an X-ray photoelectron spectrum (XPS). It counts from the clean face's vacuum level, with the substrate's own lines held where they are on the clean face, as spectra are aligned in practice. A measured spectrum counts from the sample's Fermi level, and so lies several eV lower, so it's the distances between the lines here, the substrate's included, that compare with one. A shift is this line less the other, so that a positive one is a higher binding energy. Its initial-state part is the change in the depth of the shell's Kohn–Sham level without a hole, and its final-state part is the rest, which is negative where the hole is better screened. Satellites, multiplets and vibrations are left out.", "method": "Plane-wave PAW DFT in VASP 6.6.1, in r²SCAN, HSE06 and PBEsol, all on that one structure, with a cutoff of 450 eV, real-space projectors, Gaussian smearing of 0.05 eV, the Γ point, and the Coulomb kernel cut off across the vacuum. The PAW files are O, Si_GW, H, C, Hf_sv_GW and Cl_GW. Each energy is the difference of two self-consistent total energies, with and without the hole (ΔSCF). The hole is spherical and has no spin, and the rest of the core is frozen. The runs have no spin. The electron leaves the slab. Our own classical correction turns the thin slab, with a hole in every cell, into a thick solid with one hole. It treats the hole as a charge in a layered dielectric (after Komsa and Pasquarello, Phys. Rev. Lett. 110, 095505, 2013), whose permittivity is the slab's own answer to a field in r²SCAN. With a hole the bands' fillings are held, with few or no empty bands, so VASP's warnings of too few bands and of their order are expected. The energy is minimised until a step gains under 3 meV, or for at most 16 steps (twice, if those still gain over 30), in PBEsol from the ground state's orbitals, and then in each other functional from the last one's. That aims at the state which grows out of the ground state, though where the hole pulls an empty level down, electrons can drift into it. Charges are Bader's, from critic2, and count the hole's own. They're only a rough guide to a shift, since a hole makes its atom's basin swell, and the border between two atoms of one element moves easily. So a species' gain of Bader electrons overstates what the hole draws from the slab, most of all where its atom is bonded to the surface. A bond here is a distance within about 0.4 Å of the sum of two covalent radii.", "scale": "The calculation gives only differences, so each functional is made to match one measured line of each element, which no shift depends on: Hf 4f7/2 at 14.2 eV from the Fermi level in hafnium (as given by the X-Ray Data Booklet), with HSE06 made to match r²SCAN on HfCl4 gas instead; Cl 2p3/2 at 207.39 eV in HCl gas (as given by Beach, 1985); O 1s at 539.9 eV in H2O gas (as given by Ozaki et al., 2016); Si 2p3/2 at 107.1 eV in SiH4 gas (our estimate from the 107.3 eV that Ozaki et al., 2016 give for Si 2p, which we take for the doublet's centre). ", "known_errors": "Our lab check was on OH, water and small molecules on oxides, half of them on TiO₂. r²SCAN missed 14 measured shifts between two lines of one element in one sample by 0.30 eV on average, or 11% of their mean size (HSE06 by 0.31 eV and PBEsol by 0.29 eV), and by 1.1 at most, and had the right sign in 14 of the 14 of 0.2 eV or more. It missed 4 distances between lines of unlike elements by 0.34 eV on average, or 0.16% (HSE06 by 0.26 eV and PBEsol by 0.53 eV), and by 0.5 at most. That met our own marks. It had no case like this one, with such a species on this sort of substrate, so these values' errors may be larger. A transition metal's own line in a compound is less sure: r²SCAN missed 6 measured shifts of Ti, Cr, Fe and Co between gases by 0.45 eV on average, or 18% (HSE06 by 0.30 eV). The scale of Hf is set in a metallic crystal, and carries over to other materials less well. On such scales r²SCAN's binding energies of gases were off from measurements by -0.1 to +0.1 eV for Sn, -1.2 to -0.3 eV for Ti, -1.1 to -0.3 eV for Cr, +0.3 to +0.4 eV for Fe and +0.2 to +0.9 eV for Co (at most 0.3%), and no other element was tested. A distance between such a line and another element's has that error too, and shifts between like compounds should be surer. On the molecules by which we chose the PAW files, r²SCAN's shifts differed on average from those of all-electron PySCF, whose whole core relaxes, by 0.04 eV for Hf (2%; 3 molecules; 0.25 eV in the final-state part alone), 0.09 eV for Cl (3%; 7 molecules; 0.03 eV in the final-state part alone), 0.03 eV for O (2%; 8 molecules; 0.05 eV in the final-state part alone) and 0.18 eV for Si (7%; 6 molecules; 0.11 eV in the final-state part alone). In tests on a few insulators and semiconductors, a line moved by 0.03 eV on average and 0.16 at most with the holes twice as far apart, at the same coverage (21 holes, in PBEsol); by 0.03 eV on average and 0.10 at most with a thicker slab (9 holes, in PBEsol); by 0.01 eV on average and 0.08 at most with a finer k-mesh (15 holes, in PBEsol); by 0.03 eV on average and 0.13 at most with a cutoff of 600 eV and exact projectors (9 holes, in r²SCAN). Between our thin slabs of one compound, the distance of the substrate's own lines from each other varies by up to about 0.4 eV (0.7 in SrTiO₃). No shift of a surface species from a free molecule was checked against measurements, and such a one also has the error of the face's vacuum level. The lines are for this coverage, and include the field of the species in the other cells. In three PBEsol tests outside metals, a quarter of the coverage moved a line by 0.14 to 0.37 eV, or 14 to 27% of the species' change to the vacuum level. A line also depends on its structure: bonds 0.02 Å shorter moved one molecule's Hf 4f by 0.22 eV.", "substrate": {"about": "Its own lines are of a hole on one atom near the clean slab's middle, which is only 7 Å under its outermost atoms, moved by their initial-state shifts to the mean of that element's atoms there.", "binding_energy_eV": {"Si 2p3/2": {"r²SCAN": 107.84, "HSE06": 107.87, "PBEsol": 107.58}, "O 1s": {"r²SCAN": 537.27, "HSE06": 537.23, "PBEsol": 537.22}}, "electronic_permittivity_in_the_slab's_middle_in_r²SCAN": 2.2, "change_of_the_vacuum_level_from_the_clean_face's_in_r²SCAN_eV": 0.49}, "lines": [{"line": "Hf 4f7/2", "atom": "Hf1", "which_is": "Hf in HfCl4, bonded to 4 Cl, and to O of the surface", "atoms_like_it_with_itself": 1, "bond_lengths_ang": {"Cl": [2.3, 2.33, 2.36, 2.4], "surface O": [2.27]}, "height_over_the_clean_face's_outermost_heavy_atom_ang": -1.3, "binding_energy_eV": {"r²SCAN": 22.75, "HSE06": 22.76, "PBEsol": 22.28}, "shifts": [{"from": "free HfCl4's Hf bonded to 4 Cl", "eV": {"r²SCAN": -1.52, "HSE06": -1.51, "PBEsol": -1.61}, "initial-state_part_in_r²SCAN_eV": -0.58, "final-state_part_in_r²SCAN_eV": -0.94}], "in_r²SCAN": {"bader_charge_without_and_with_the_hole_e": [2.39, 2.4], "species'_gain_of_bader_electrons_with_the_hole": 0.19, "correction_for_the_hole's_images_already_included_eV": 2.17}}, {"line": "Cl 2p3/2", "atom": "Cl2", "which_is": "Cl in HfCl4, bonded to Hf", "atoms_like_it_with_itself": 4, "bond_lengths_ang": {"Hf": [2.4]}, "hydrogen_bonds": ["accepted from O, 2.56 Å from the H"], "height_over_the_clean_face's_outermost_heavy_atom_ang": -1.3, "binding_energy_eV": {"r²SCAN": 204.11, "HSE06": 204.11, "PBEsol": 204.09}, "shifts": [{"from": "free HfCl4's Cl bonded to Hf", "eV": {"r²SCAN": -2.02, "HSE06": -2.04, "PBEsol": -2.05}, "initial-state_part_in_r²SCAN_eV": -1.07, "final-state_part_in_r²SCAN_eV": -0.95}], "in_r²SCAN": {"bader_charge_without_and_with_the_hole_e": [-0.65, 0.06], "species'_gain_of_bader_electrons_with_the_hole": 0.13, "range_of_the_like_atoms'_initial-state_shifts_from_this_one_eV": [-0.08, 0.36], "correction_for_the_hole's_images_already_included_eV": 2.16}}, {"line": "O 1s", "atom": "O3", "which_is": "surface O bonded to H and Si, and to Hf of the species", "atoms_like_it_with_itself": 1, "bond_lengths_ang": {"H": [0.97], "Si": [1.69], "species Hf": [2.27]}, "height_over_the_clean_face's_outermost_heavy_atom_ang": -3.4, "binding_energy_eV": {"r²SCAN": 538.9, "HSE06": 538.9, "PBEsol": 538.74}, "shifts": [{"from": "the substrate's own line", "eV": {"r²SCAN": 1.64, "HSE06": 1.67, "PBEsol": 1.52}, "initial-state_part_in_r²SCAN_eV": 1.72, "final-state_part_in_r²SCAN_eV": -0.08}], "in_r²SCAN": {"bader_charge_without_and_with_the_hole_e": [-1.47, -0.91], "correction_for_the_hole's_images_already_included_eV": 2.09}}], "agreement_of_the_functionals": {"shifts_whose_sign_they_agree_on": 3, "shifts_whose_sign_they_disagree_on": 0, "their_mean_span": "0.10 eV, or 6% of the shifts' mean size"}, "clean_face's_top_atoms'_binding_energies_in_r²SCAN_eV": ["O bonded to H and Si, 3.3 Å deep: 537.76", "O bonded to 2 Si, 2.7 Å deep: 536.72"], "structure": {"about": "In Å, with z along the outward normal. The atoms with lines are numbered, and the rest of the species and the slab's nearest atoms follow.", "cell_ang": [[12.857, 0.0, 0.0], [-2.052, 12.692, 0.0], [0.0, 0.0, 23.0]], "atoms": ["Hf1 0.00 0.00 0.00", "Cl2 -1.21 2.07 0.02", "O3 0.40 0.82 -2.08", "Cl 2.16 -0.94 -0.15", "Cl -0.24 -0.34 2.29", "Cl -1.36 -1.62 -0.90", "H 0.01 1.71 -2.11", "Si 0.52 0.12 -3.61", "H 3.65 -1.81 -1.75", "H -2.92 3.44 -1.32", "O 1.32 1.17 -4.52", "O 1.32 -1.25 -3.42", "O -0.95 -0.16 -4.18", "H 2.00 1.64 0.70", "H -3.10 -1.35 1.21", "H -0.48 -3.44 1.21", "H 5.13 -0.74 -0.17", "H 1.75 2.96 -0.49", "H -3.91 1.00 -0.90", "H -3.61 -3.55 -0.15", "H 0.19 4.33 1.66", "O -3.32 -0.54 -3.10", "O 0.87 3.59 -3.68", "O 4.30 -2.45 -2.06", "O -2.35 1.90 -3.48", "H 4.34 0.73 1.78", "Si 1.96 2.66 -4.43", "H 2.35 -4.30 0.04", "O -1.26 -4.98 -1.39", "H -1.23 5.27 1.22"]}, "run_times": ["the ground state of a slab in VASP, in PBEsol and then r²SCAN and then HSE06, with its answer to a field (165 atoms): 1,759 s on 16 vCPUs (AMD EPYC).", "a core hole of a slab in VASP, in PBEsol and then r²SCAN and then HSE06, 3 runs (165 atoms): 1,215 to 2,864 s each on 16 vCPUs (AMD EPYC, Intel Xeon)."]}